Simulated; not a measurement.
{"formula": "BaNiAs", "space_group": "Pnma", "property": "plasma frequency and Fermi velocity", "method": {"name": "r²SCAN+rVV10", "program": "The DFT code and BoltzTraP2 26.3.1", "known_error": "In our tests on 28 metals, its plasma frequencies missed the measured ones by 13% in the median and were mostly too high, most of all in the magnets Fe and FeSn, at 1.7 and 2.6 times the measured."}, "notes": ["BoltzTraP2 interpolated the bands from 320 irreducible k-points. The sums over the Fermi surface are at 300 K, without spin–orbit coupling. The plasma frequency is Drude's, unscreened. All electrons are taken to have one mean free path λ, which isn't calculated. Correlations that make electrons heavier are left out."], "caution": "The crystal's structure or ground state is in some doubt; see the notes after the results.", "values": {"plasma_frequency_eV": 2.03, "rms_fermi_velocity_1e5_m_per_s": 2.17, "resistivity_times_mean_free_path_1e-16_ohm_m2": 27.6, "lowest_plasma_frequency_eV": 0.99, "highest_plasma_frequency_eV": 3.2, "resistivity_times_mean_free_path_along_best_axis_1e-16_ohm_m2": 11.8, "resistivity_times_mean_free_path_along_worst_axis_1e-16_ohm_m2": 90.8}, "structure": {"cell": {"a": 7.671, "b": 4.112, "c": 9.488}, "sites": [["Ba", "4c", 0.0148, 0.25, 0.2027], ["Ni", "4c", 0.404, 0.25, 0.9844], ["As", "4c", 0.2072, 0.25, 0.5489]], "relaxed_in": "r²SCAN+rVV10", "starting_structure": "a calculated one from the Alexandria database"}, "ground_state": {"method": "r²SCAN+rVV10", "program": "dft", "energy_above_hull_meV_per_atom": 60, "magnetic_order": "none"}, "notes_on_the_results": {"notes": ["The plasma frequency is 3.20 eV along b, 1.11 along a and 0.99 along c, with a root mean square of 2.03. On their own k-mesh, these sums have 0.84 states per eV and atom at the Fermi level.", "The resistivity times λ is 11.8 × 10⁻¹⁶ Ω m² along b, 77.1 along a and 90.8 along c, with a harmonic mean of 27.6.", "The remaining notes are on the crystal's structure and ground state.", "Another structure of this formula, one built by analogy with a form of BaPtAs, in space group P2_13, lies 17 meV per atom below the crystal."]}, "run_times": {"this_property": ["r²SCAN+rVV10 single point with band energies, 5 runs (12 atoms, 168 k-points): from 15 s (bands at 54 k-points) to 36 s (bands at 320 k-points) on 16 vCPUs, summing to 1.7 min.", "BoltzTraP2, band interpolation and Boltzmann transport, 3 runs (12 atoms, 7 bands): from 4 s (54 irreducible k-points) to 4 s (320 irreducible k-points) on 4 vCPUs (AMD EPYC), summing to 12 s.", "Together these used 28 vCPU-minutes."]}}